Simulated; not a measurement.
{"formula": "Sc2ZrZn8", "space_group": "Immm", "property": "relaxed structure and formation energy", "method": {"name": "r²SCAN", "program": "dft", "known_error": "On alloys and other crystals with few anions or none in our tests, it missed measured formation enthalpies by 0.05 eV per atom and volumes by 1.5% on average. Its competing phases and elements may have used any of our builds. Put on one zero, their energies agreed within 0.13 meV per atom in nine of ten, but about one magnetic run in fifty ended in another state."}, "notes": ["A learned potential took the relaxation's first steps, and DFT finished it. No distortion of lower symmetry was looked for, except any that an order of spins or orbitals brings, so the crystal may be unstable against one.", "The hull is built from a list of measured and predicted phases of these elements, in the same method. Most of those were relaxed by a learned potential and then loosely by DFT, which in a few left the potential's cell as it was.", "In our tests the cohesive energies of 22 transition metals missed by 0.4 eV per atom on average, and a compound carries its elements' errors in proportion.", "The states at the Fermi level are averaged over about 0.1 eV.", "A label such as Zn1 counts that element's sites, in the structure's order.", "The formation energy is relative to hcp Sc (ferromagnetic in r²SCAN, unlike the real metal; the moments lower that metal by about 40 meV per Sc atom), ω-Zr (lower in r²SCAN than its usual form) and hcp Zn.", "Our list of phases has no other structure of this formula, so none was compared."], "values": {"formation_energy_eV_per_atom": -0.299, "energy_above_hull_meV_per_atom": 64, "cohesive_energy_eV_per_atom": 2.62, "band_gap_eV": 0.0, "states_at_fermi_level_per_eV_per_atom": 0.48, "unenhanced_sommerfeld_coefficient_mJ_per_K2_per_mol_of_atoms": 1.14, "density_g_per_cm3": 6.53, "volume_Å3_per_atom": 16.27, "magnetic_order": "none", "dimensions_of_bonding": 3, "is_polar": false, "nearest_neighbours_Å": {"Zn–Zn": 2.29, "Sc–Zn": 2.78, "Zr–Zn": 2.8}, "neighbours": {"Sc": "12 Zn at 2.78 to 2.90 Å", "Zr": "14 Zn (2 at 2.80, 4 at 3.01 and 8 at 3.16 Å)", "Zn1": "6 Zn (1 at 2.29, 1 at 2.34 and 4 at 2.59 Å), 2 Sc at 2.85 Å and 2 Zr at 3.01 Å", "Zn2": "4 Sc (2 at 2.78 and 2 at 2.79 Å), 1 Zr at 2.80 Å and 6 Zn (4 at 2.84 and 2 at 2.85 Å)", "Zn3": "7 Zn at 2.53 to 3.03 Å, 3 Sc (1 at 2.89 and 2 at 2.90 Å) and 2 Zr at 3.16 Å"}, "shortest_distances_of_other_pairs_Å": {"Sc–Zr": 3.82}, "lowest_mixture_of_other_formulas": [{"formula": "ScZn3", "space_group": "Pnma", "share_of_atoms": 0.727, "formation_energy_eV_per_atom": -0.359, "structure_is_by_analogy": true}, {"formula": "ZrZn2", "space_group": "Fd-3m", "share_of_atoms": 0.273, "formation_energy_eV_per_atom": -0.374, "structure_is_from": "the Materials Project"}], "energy_above_that_mixture_meV_per_atom": 64}, "structure": {"cell": {"a": 4.626, "b": 5.563, "c": 13.91}, "sites": [["Sc", "4i", 0, 0, 0.3121], ["Zr", "2b", 0, 0.5, 0.5], ["Zn", "4f", 0.2528, 0.5, 0], ["Zn", "4j", 0.5, 0, 0.2014], ["Zn", "8l", 0, 0.2278, 0.1251]], "relaxed_in": "r²SCAN", "before_relaxation": {"source": "a calculated one from the Alexandria database", "space_group": "Immm", "cell": {"a": 4.686, "b": 5.624, "c": 14.021}, "sites": [["Sc", "4i", 0, 0, 0.3124], ["Zr", "2b", 0, 0.5, 0.5], ["Zn", "4f", 0.2535, 0.5, 0], ["Zn", "4j", 0.5, 0, 0.2017], ["Zn", "8l", 0, 0.2275, 0.1251]]}}, "notes_on_the_results": {"notes": ["No lower state came from starting with parallel or opposed spins."]}, "run_times": {"relaxation_and_ground_state": ["The learned potential PET-MAD, first guess at the structure, which DFT may not use (11 atoms): 19 s on 4 vCPUs (AMD EPYC).", "r²SCAN single point, 9 runs (11 atoms): from 11 s (200 k-points, light settings) to 25 s (480 k-points) on 4 vCPUs (AMD EPYC), summing to 2.5 min.", "r²SCAN single point, 4 runs (22 atoms, spin-polarised, light settings): from 14 s (100 k-points) to 27 s (128 k-points) on 16 vCPUs (AMD EPYC), summing to 88 s.", "r²SCAN relaxation (11 atoms, 200 k-points, 5 steps): 10 s on 16 vCPUs (AMD EPYC).", "r²SCAN single point with band energies (11 atoms, 240 k-points, bands at 220 k-points): 10 s on 16 vCPUs (AMD EPYC).", "Together these used 40 vCPU-minutes."]}}